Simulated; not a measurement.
{"formula": "Hg2CdS3", "space_group": "Cc", "property": "barrier to an ion's migration", "of": {"ion": "S", "charge": -2, "mechanism": "vacancy", "path": "the easiest"}, "method": {"name": "r²SCAN+rVV10 in a supercell, on paths from nudged elastic bands in the learned potential PET-MAD", "program": "The DFT code, with UPET 0.3.1 and ASE 3.30 for the paths", "known_error": "For doubly charged ions in crystals without moments we have compared only four barriers with measurements, which plain r²SCAN missed by 0.1 to 0.3 eV, three of them too low."}, "notes": ["Within one search, any second potential only recalculates the energies, with no atom moved, and its figures aren't given here.", "The values leave out spin–orbit coupling."], "caution": "Some of these results are doubtful; see the notes after them.", "values": {"barrier_eV": null}, "structure": {"cell": {"a": 7.2, "b": 12.468, "c": 7.207, "beta": 109.52}, "sites": [["Hg", "4a", 0.0004, 0.0831, -0.0008], ["Hg", "4a", 0, 0.2507, 0.5], ["Cd", "4a", 0.4993, 0.0834, 0.4988], ["S", "4a", 0.3727, 0.4163, 0.1234], ["S", "4a", 0.3766, 0.0818, 0.1264], ["S", "4a", 0.3762, 0.249, 0.624]], "relaxed_in": "r²SCAN+rVV10", "starting_structure": "a calculated one from the Alexandria database"}, "ground_state": {"method": "r²SCAN+rVV10", "program": "dft", "energy_above_hull_meV_per_atom": 32, "magnetic_order": "none"}, "notes_on_the_results": {"notes": ["No barrier is given, since with the charge of S as a simple ion, the vacancy's supercell has no gap left, so either that isn't its charge or the supercell is too small.", "The search ran in the learned potential PET-MAD, in a supercell of 60 atoms that repeats every 11.8 Å, with the crystal's lattice held. The vacancy is made by removing S²⁻, against a uniform background charge.", "As the potential relaxes it in this supercell, without DFT, the vacancy is lowest at S1. It is 0.05 eV higher at S3 and 0.24 eV higher at S2. In r²SCAN+rVV10, S3 is the lowest, and S1 is 0.02 eV higher and S2 is 0.23 eV higher.", "Energies are counted from the vacancy's lowest form, and the potential's values, in the same supercell, are in brackets. Those values and all of the potential's other figures below come from structures that the potential relaxed and DFT didn't. The potential's figures are counted from its own lowest form, which it puts 0.09 eV below the one that is lowest in r²SCAN+rVV10. The vacancy's hop calculated in r²SCAN+rVV10 is one from S1 to S1, of 4.16 Å in the bc plane, with its saddle at −0.63 eV (1.53).", "For the form that is 0.02 eV higher and the form that is 0.23 eV higher, DFT's energy is that of a structure which the potential relaxed and DFT didn't. The potential's own energies, on structures that it relaxed and DFT didn't, give 1.53 eV in this supercell. DFT has no energy for the saddle that limits the path, so none of its figures counts as a value.", "The potential's own figures are also in doubt, since the top of a hop that may decide the barrier changes from 1.53 to 1.10 eV between supercells of 60 and 300 atoms.", "The remaining notes are on the crystal's structure and ground state.", "In r²SCAN+rVV10, a gap as narrow as this crystal's is often half the real one, or less."]}, "run_times": {"this_property": ["The learned potential PET-MAD, relaxations and nudged elastic bands for a vacancy's hops, then single points of the smaller cell in PET-OMat (59 atoms, at least 14 paths, minima and saddles relaxed again with 299 atoms): 2.1 h on 16 vCPUs (AMD EPYC).", "The learned potential PET-MAD, finite-difference Hessian to precondition DFT's steps, 4 runs (59 atoms): 30 to 31 s each on 4 vCPUs (Intel Xeon), summing to 2.0 min.", "r²SCAN+rVV10 single point, 6 runs (59 atoms, 4 k-points, charged cell): 13 to 20 s each on 16 vCPUs (AMD EPYC), summing to 97 s.", "Together these used 34 vCPU-hours."]}}